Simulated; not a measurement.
{"formula": "KYC8O8", "space_group": "P4/mcc", "property": "relaxed structure and formation energy", "method": {"name": "r²SCAN", "program": "dft", "known_error": "On oxides and halides in our tests, it missed measured formation enthalpies by 0.07 eV per atom and volumes by 1% on average. Its competing phases and elements may have used any of our builds. Put on one zero, their energies agreed within 0.13 meV per atom in nine of ten, but about one magnetic run in fifty ended in another state."}, "notes": ["A learned potential took the relaxation's first steps, and DFT finished it. No distortion of lower symmetry was looked for, except any that an order of spins or orbitals brings, so the crystal may be unstable against one.", "The hull is built from a list of measured and predicted phases of these elements, in the same method. Most of those were relaxed by a learned potential and then loosely by DFT, which in a few left the potential's cell as it was.", "In our tests the cohesive energies of 22 transition metals missed by 0.4 eV per atom on average, and a compound carries its elements' errors in proportion.", "The formation energy is relative to bcc K, hcp Y (ferromagnetic in r²SCAN, unlike the real metal; the moments lower that metal by about 40 meV per Y atom), graphite and O₂ molecules.", "Our list of phases has no other structure of this formula, so none was compared.", "The gap in r²SCAN is typically 20 to 30% too narrow, by our tests."], "structure": {"cell": {"a": 6.187, "c": 11.616}, "sites": [["K", "2a", 0, 0, 0.25], ["Y", "2c", 0.5, 0.5, 0.25], ["C", "16n", 0.098, 0.4341, 0.0631], ["O", "16n", 0.2148, 0.352, 0.1395]], "relaxed_in": "r²SCAN", "before_relaxation": {"source": "a measured one from the Crystallography Open Database", "space_group": "P4/mcc", "cell": {"a": 6.201, "c": 11.639}, "sites": [["K", "2a", 0, 0, 0.25], ["Y", "2c", 0.5, 0.5, 0.25], ["C", "16n", 0.0876, 0.4284, 0.0614], ["O", "16n", 0.2105, 0.3327, 0.1386]]}}, "values": {"formation_energy_eV_per_atom": -1.182, "energy_above_hull_meV_per_atom": 336, "cohesive_energy_eV_per_atom": 6.1, "band_gap_eV": 2.59, "gap_is_direct": false, "least_direct_gap_eV": 2.66, "density_g_per_cm3": 2.63, "volume_Å3_per_atom": 12.35, "magnetic_order": "none", "dimensions_of_bonding": 3, "is_polar": false, "nearest_neighbours_Å": {"C–O": 1.25, "Y–O": 2.37, "K–O": 2.86}, "neighbours": {"K": "8 O at 2.86 Å", "Y": "8 O at 2.37 Å [YO₈ square antiprism]", "C": "1 O at 1.25 Å and 2 C at 1.46 and 1.47 Å", "O": "1 C at 1.25 Å, 1 Y at 2.37 Å and 1 K at 2.86 Å"}, "lowest_mixture_of_other_formulas": [{"formula": "KY(CO3)2", "space_group": "C2/c", "share_of_atoms": 0.556, "formation_energy_eV_per_atom": -2.323, "structure_is_from": "the Materials Project"}, {"formula": "C", "share_of_atoms": 0.278}, {"formula": "CO2", "space_group": "Pa-3", "share_of_atoms": 0.167, "formation_energy_eV_per_atom": -1.365, "structure_is_from": "the Materials Project"}], "energy_above_that_mixture_meV_per_atom": 336}, "measured": ["Measured at an unlisted temperature: a = 6.201 Å and c = 11.639 Å (Mahé and Bataille, Inorganic Chemistry 43, 8379, 2004; COD 4343875). The relaxed volume is 0.7% smaller. In the measured cell, the relaxed fractional coordinates put every atom within 0.13 Å of its measured place. One C atom's nearest O in the measured crystal lies at 1.32 Å, and in the relaxed one those two lie 1.25 Å apart. One C atom's 2 nearest C in the measured crystal lie at a mean of 1.42 Å, and in the relaxed one the same atoms lie at a mean of 1.46 Å. Either the calculation or the measurement may be at fault, since published coordinates are often much less sure than the cell.", "Measured: volume 12.43 Å³/atom (diffraction)."], "notes_on_the_results": {"notes": ["The relaxed crystal is itself among the listed phases, one from the Materials Project, and the Materials Project or the COD lists a sample in its space group.", "No moments survive from a start with parallel spins.", "The band gap is indirect, from X to M. The least direct gap lies at M."]}, "run_times": {"relaxation_and_ground_state": ["The learned potential PET-MAD, first guess at the structure, which DFT may not use (36 atoms): 15 s on 4 vCPUs (AMD EPYC).", "r²SCAN single point (36 atoms, 32 k-points, spin-polarised): 25 s on 4 vCPUs (AMD EPYC).", "r²SCAN single point (36 atoms, 100 k-points): 8 s on 16 vCPUs (AMD EPYC).", "r²SCAN relaxation (36 atoms, 32 k-points, 6 steps): 13 s on 16 vCPUs (AMD EPYC).", "r²SCAN single point with band energies (36 atoms, 32 k-points, bands at 26 k-points): 9 s on 16 vCPUs (AMD EPYC).", "r²SCAN single point with band energies (36 atoms, 32 k-points, bands at 8 k-points): 14 s on 4 vCPUs (AMD EPYC).", "Together these used 12 vCPU-minutes."]}}